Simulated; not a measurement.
{"material": "amorphous Al₅₄Mg₃₇Si₉ oxide", "family": "silicate glasses and oxynitrides", "design": {"base": "Al", "second": "Mg", "second_percent": 37, "third": "Si", "third_percent": 9, "fourth": null, "fourth_percent": 0, "nitrogen": 0}, "nominal_atomic_percent": {"Al": 22.88, "Mg": 15.68, "O": 57.63, "Si": 3.81}, "method": "One cell of this glass, which learned potentials quenched from the melt and DFT then relaxed. One cell's values scatter about the glass's. Springs kept the hot anions from pairing. So fast a quench leaves more disorder than a real glass has, and the composition may really crystallise or unmix. VASP then calculated the cells in r²SCAN+rVV10 at one k-point, without spin. A cell counts as relaxed if no force is over 0.15 eV/Å. A learned potential proposes how the ions follow a strain or a field, and directions in which it slides are pinned. That can leave one cell's modulus a fifth too high. The moduli are Voigt's averages, an upper bound. Neighbours are counted within 1.32 times the cation's usual distance to its three nearest anions, and their means are over the cations. The mean bond length averages each kind of bond's median. The formation energy is from the elements' crystals and molecules, whose runs had their own cutoff and k-meshes, with no correction. The electrons' responses are plain r²SCAN's. The spectrum is of independent electrons on a finer mesh, with the empty bands raised by HSE06's shift. Tauc's line is fitted where α is 30,000 to 200,000 per cm, and no gap is given where it ends well below the cells' lowest transitions. The index is at 633 nm, from ε∞ in a finite field, with that spectrum's dispersion.", "check_against_measurements": {"summary": "Against measurements on dense films and bulk glasses of oxides and oxynitrides, this method's mean error, and its root-mean-square error in a change, were: density 1% low and 5% (45 cases); Young's modulus 18% low and 21% (29 cases); index 1% high and 3% (34 cases); dielectric constant κ 3% low and 37% (76 cases); Tauc gap 13% low and 23% (31 cases, and 1 with no value). Over amorphous materials of all sorts, they were 1% high and 2% for 50 bond lengths, and 1% high and 13% for 53 coordination numbers. No formation energy or thermal conductivity was compared.", "properties": {"density": {"bar": "met", "least_change_taken_as_resolved": "12%"}, "Young's modulus": {"bar": "missed, with an error in a change of 21% (23% among films), against a bar of 11% and 64% for predicting no change", "least_change_taken_as_resolved": "26%"}, "refractive index": {"bar": "missed, with an error in a change of 4.1% among films, against a bar of 3.5% and 19% for predicting no change", "least_change_taken_as_resolved": "7%"}, "dielectric constant κ": {"bar": "missed, with an error in a change of 37% (45% among films), against a bar of 15% and 90% for predicting no change", "least_change_taken_as_resolved": "45%"}, "Tauc gap": {"bar": "missed, with an error in a change of 23%, against a bar of 9% and 39% for predicting no change", "least_change_taken_as_resolved": "26%"}, "mean bond length": {"bar": "missed, with an error in a change of 2.7% among films, against a bar of 2% and 22% for predicting no change", "least_change_taken_as_resolved": "4%"}, "mean coordination number": {"bar": "missed, with an error in a change of 13% (15% among films), against a bar of 10% and 69% for predicting no change", "least_change_taken_as_resolved": "17%"}}}, "atoms_in_the_cell": {"Al": 24, "Mg": 16, "O": 60, "Si": 4}, "density_g_per_cm3": 2.911, "youngs_modulus_gpa": 123.514, "mean_coordination": 4.341, "mean_bond_length_angstrom": 1.868, "formation_energy_ev_per_atom": -3.101, "static_dielectric_constant": 8.008, "refractive_index": 1.64, "tauc_gap_ev": 5.199, "bulk_modulus_gpa": 106.286, "shear_modulus_gpa": 47.276, "electronic_dielectric_constant": 2.646, "hse06_gap_between_levels_at_gamma_ev": 4.855, "failures": [], "structure_from_the_learned_potential": {"cubic_cell_side_angstrom": 10.636, "positions_angstrom": {"Al": [[0.13, 1.848, 0.265], [6.338, 1.789, 9.683], [4.666, 6.515, 1.724], [9.004, 2.56, 8.357], [1.114, 3.366, 3.582], [9.96, 1.72, 5.578], [3.475, 9.307, 0.812], [7.274, 0.477, 4.636], [0.426, 8.733, 3.833], [0.143, 9.513, 0.883], [9.588, 9.462, 6.101], [6.292, 1.124, 1.731], [8.689, 7.177, 0.605], [3.341, 10.034, 3.725], [2.82, 4.345, 5.942], [3.715, 0.96, 9.125], [6.743, 4.649, 8.042], [3.923, 2.227, 4.04], [0.834, 4.605, 0.924], [4.449, 3.905, 10.206], [4.999, 9.568, 6.022], [3.779, 5.96, 8.095], [9.473, 5.431, 9.091], [0.168, 4.507, 6.458]], "Mg": [[5.427, 2.165, 6.659], [0.506, 0.28, 8.612], [9.431, 1.066, 2.892], [8.14, 9.968, 8.88], [7.981, 3.838, 5.226], [10.265, 8.17, 9.111], [2.682, 1.649, 1.333], [8.503, 3.772, 0.772], [2.079, 0.15, 6.134], [10.229, 5.852, 3.774], [5.912, 3.753, 2.207], [4.508, 7.013, 4.735], [1.834, 3.124, 8.91], [6.207, 8.925, 0.063], [9.24, 6.823, 6.449], [8.193, 8.959, 2.985]], "O": [[9.744, 2.971, 6.774], [1.462, 3.056, 0.37], [7.632, 8.411, 1.204], [5.308, 2.061, 2.957], [8.349, 9.776, 4.917], [3.624, 5.87, 6.304], [4.661, 8.013, 0.796], [5.971, 0.401, 5.772], [4.513, 8.953, 4.432], [6.713, 3.608, 6.643], [5.888, 3.566, 9.25], [3.239, 7.456, 8.724], [1.661, 3.85, 7.161], [1.264, 9.114, 8.34], [9.461, 2.142, 1.318], [10.495, 2.096, 9.17], [10.33, 8.105, 5.296], [3.454, 0.765, 4.834], [6.084, 0.27, 0.186], [1.775, 9.625, 4.369], [5.54, 6.082, 8.417], [6.801, 2.611, 0.83], [0.24, 1.947, 4.131], [1.109, 0.456, 0.739], [1.941, 5.922, 0.902], [10.335, 7.796, 0.603], [10.105, 9.719, 2.631], [2.64, 2.769, 2.965], [7.304, 4.429, 3.463], [5.87, 6.509, 3.053], [7.548, 6.273, 7.232], [1.951, 8.593, 1.298], [3.443, 9.888, 9.735], [6.622, 8.597, 8.821], [1.387, 4.544, 4.878], [10.582, 0.298, 6.441], [10.088, 4.746, 10.552], [8.326, 4.119, 8.846], [5.702, 7.987, 6.458], [7.356, 0.266, 2.853], [3.65, 10.548, 2.046], [0.785, 7.185, 3.093], [3.89, 2.169, 10.458], [9.497, 5.118, 5.379], [9.865, 10.006, 9.958], [10.46, 5.796, 7.708], [0.173, 4.408, 2.537], [9.081, 8.779, 7.573], [3.328, 6.841, 2.856], [2.262, 1.219, 8.191], [8.369, 1.842, 4.795], [4.788, 4.879, 1.04], [7.852, 1.324, 8.776], [3.301, 4.582, 9.079], [7.891, 5.674, 1.328], [4.084, 3.233, 5.46], [5.214, 1.199, 8.346], [8.499, 6.962, 3.504], [8.702, 6.897, 9.53], [3.526, 9.634, 7.081]], "Si": [[7.413, 5.953, 2.893], [1.948, 7.083, 1.986], [2.855, 8.944, 8.418], [6.444, 7.363, 7.777]]}}, "structure_relaxed_by_dft": {"cubic_cell_side_angstrom": 10.635, "positions_angstrom": {"Al": [[0.13, 1.831, 0.263], [6.342, 1.795, 9.673], [4.663, 6.515, 1.723], [9.008, 2.567, 8.352], [1.11, 3.367, 3.574], [9.955, 1.717, 5.579], [3.465, 9.309, 0.805], [7.271, 0.483, 4.634], [0.423, 8.723, 3.839], [0.147, 9.513, 0.887], [9.581, 9.459, 6.11], [6.311, 1.135, 1.726], [8.694, 7.182, 0.606], [3.337, 10.034, 3.72], [2.815, 4.352, 5.931], [3.718, 0.963, 9.125], [6.74, 4.647, 8.034], [3.917, 2.226, 4.028], [0.831, 4.592, 0.912], [4.451, 3.906, 10.2], [5.001, 9.57, 6.022], [3.778, 5.957, 8.098], [9.463, 5.428, 9.089], [0.164, 4.506, 6.458]], "Mg": [[5.42, 2.168, 6.652], [0.507, 0.279, 8.606], [9.44, 1.051, 2.903], [8.138, 9.975, 8.9], [7.971, 3.839, 5.223], [10.264, 8.17, 9.111], [2.687, 1.65, 1.326], [8.53, 3.774, 0.861], [2.071, 0.135, 6.121], [10.226, 5.84, 3.773], [5.904, 3.754, 2.207], [4.499, 7.019, 4.743], [1.82, 3.118, 8.899], [6.208, 8.931, 0.083], [9.237, 6.819, 6.442], [8.188, 8.959, 2.992]], "O": [[9.751, 2.967, 6.772], [1.463, 3.045, 0.358], [7.633, 8.406, 1.217], [5.308, 2.056, 2.952], [8.356, 9.785, 4.916], [3.624, 5.872, 6.305], [4.657, 8.019, 0.805], [5.964, 0.408, 5.762], [4.512, 8.957, 4.431], [6.692, 3.62, 6.624], [5.89, 3.566, 9.247], [3.244, 7.456, 8.722], [1.66, 3.847, 7.15], [1.262, 9.117, 8.328], [9.473, 2.124, 1.335], [10.492, 2.093, 9.169], [10.331, 8.104, 5.31], [3.437, 0.771, 4.826], [6.108, 0.28, 0.179], [1.776, 9.613, 4.366], [5.54, 6.081, 8.42], [6.819, 2.627, 0.838], [0.247, 1.948, 4.14], [1.121, 0.446, 0.735], [1.931, 5.914, 0.9], [10.338, 7.801, 0.6], [10.106, 9.708, 2.635], [2.637, 2.776, 2.953], [7.325, 4.417, 3.444], [5.861, 6.489, 3.06], [7.55, 6.278, 7.236], [1.949, 8.592, 1.306], [3.44, 9.889, 9.728], [6.62, 8.596, 8.842], [1.38, 4.553, 4.864], [10.576, 0.296, 6.445], [10.078, 4.728, 10.546], [8.325, 4.124, 8.807], [5.712, 7.997, 6.462], [7.361, 0.268, 2.853], [3.646, 10.547, 2.041], [0.777, 7.176, 3.097], [3.908, 2.17, 10.462], [9.491, 5.114, 5.379], [9.869, 10.011, 9.96], [10.46, 5.794, 7.708], [0.158, 4.398, 2.525], [9.072, 8.784, 7.585], [3.324, 6.829, 2.855], [2.258, 1.221, 8.202], [8.37, 1.848, 4.791], [4.791, 4.881, 1.033], [7.855, 1.33, 8.761], [3.299, 4.573, 9.073], [7.907, 5.686, 1.338], [4.076, 3.239, 5.443], [5.214, 1.201, 8.338], [8.492, 6.965, 3.532], [8.702, 6.897, 9.533], [3.528, 9.635, 7.073]], "Si": [[7.413, 5.957, 2.901], [1.939, 7.078, 1.987], [2.857, 8.945, 8.411], [6.446, 7.368, 7.785]]}}, "run_times": ["melt and quench on the learned potential PET-MAD-S 1.6 (with VASP's single points, to correct its pressure), 6 runs (97 to 104 atoms): 5,774 to 6,982 s each on 4 vCPUs (AMD EPYC).", "r²SCAN+rVV10 relaxation in VASP, 6 runs (97 to 104 atoms): 196 to 330 s each on 16 vCPUs (AMD EPYC, Intel Xeon).", "r²SCAN response to a field in VASP, 4 runs (97 to 104 atoms): 610 to 897 s each on 16 vCPUs (AMD EPYC).", "r²SCAN+rVV10 force constants in VASP, 4 runs (97 to 104 atoms): 499 to 748 s each on 16 vCPUs (AMD EPYC).", "r²SCAN+rVV10 elastic constants in VASP, with no result: 762 s on 16 vCPUs (Intel Xeon).", "HSE06 levels in VASP, 4 runs (97 to 104 atoms): 96 to 160 s each on 16 vCPUs (AMD EPYC, Intel Xeon).", "r²SCAN optical spectrum in VASP, 4 runs (97 to 104 atoms): 314 to 475 s each on 16 vCPUs (AMD EPYC, Intel Xeon).", "r²SCAN+rVV10 elastic constants in VASP, 5 runs (97 to 104 atoms): 569 to 1,123 s each on 16 vCPUs (AMD EPYC, Intel Xeon)."]}